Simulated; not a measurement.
{"formula": "In5Bi2", "space_group": "C2/m", "property": "vacancy", "of": {"defect": "Bi vacancy", "charge": 0}, "method": {"name": "r²SCAN+rVV10 supercell, relaxed in a fixed cell", "program": "dft", "known_error": "In 25 pure metals the vacancy's energy was 0.3 eV from the measured one on average and up to 1.1 eV off; no alloy or metallic compound was checked, and of magnetic compounds only two oxides, whose O vacancies were 0.3 and 0.9 eV too high."}, "notes": ["An element's sites are numbered in the order in which the structure lists them.", "The values leave out spin–orbit coupling."], "caution": "The crystal's structure or ground state is in some doubt; see the notes after the results.", "values": {"formation_energy_with_its_atom_put_in_its_element_eV": null, "element_as": null, "change_of_net_moment_muB": null}, "structure": {"cell": {"a": 16.36, "b": 6.802, "c": 7.671, "beta": 112.56}, "sites": [["In", "4g", 0, 0.2568, 0], ["In", "4i", 0.13, 0, 0.8661], ["In", "4i", 0.4364, 0, 0.6101], ["In", "8j", 0.2146, 0.2744, 0.2776], ["Bi", "4i", 0.0874, 0, 0.423], ["Bi", "4i", 0.3379, 0, 0.1626]], "relaxed_in": "r²SCAN+rVV10", "starting_structure": "a calculated one, made by putting other elements into a structure from the Materials Project or the Crystallography Open Database and relaxing it with the learned potential PET-OMat"}, "ground_state": {"method": "r²SCAN+rVV10", "program": "dft", "energy_above_hull_meV_per_atom": 63, "magnetic_order": "none"}, "notes_on_the_results": {"notes": ["Its energy isn't settled. Of the 37 atoms over 5.2 Å away, it moves 36 by more than the 0.5 Å that is allowed. The largest such move is In's 2.28 Å, so the supercell may be too small for it, or the crystal unstable. The crystal itself has a lower form, into which the defect lets it relax. With the atom put back, the supercell of 56 atoms relaxes to 5 meV per atom under the crystal, or 0.27 eV in all. There In has moved furthest, by 2.64 Å, and to within 0.1 Å the space group is P1. In a metal, so small a gain may come from the sampling of k-points. In a supercell of 56 atoms that repeats every 10.3 Å, the calculation gave −0.26 eV for the vacancy on Bi1, against rhombohedral Bi (space group R-3m). The vacancy is set against the supercell relaxed without it, which lies 0.27 eV under the undistorted crystal. A lone vacancy's energy in this crystal may be very different, so nothing here counts as a value. A learned potential (PET-OMat) gave DFT its first guess.", "The remaining notes are on the crystal's structure and ground state.", "The crystal's relaxation moved far from the starting structure.", "Started from a learned potential's guess instead, DFT relaxes the crystal into another form, with space group C2/m and 28.24 Å³ per atom, which is 24 meV per atom lower, and which the energy above the hull doesn't count."]}, "run_times": {"this_property": ["The learned potential PET-OMat, relaxations of a supercell with a vacancy (55 atoms, 2 defect positions): 1.9 min on 16 vCPUs (AMD EPYC).", "r²SCAN+rVV10 relaxation in a fixed cell, 7 runs (12 k-points): from 79 s (55 atoms, 7 steps) to 7.3 min (56 atoms, 21 steps) on 16 vCPUs, summing to 21 min.", "r²SCAN+rVV10 single point, 5 runs: from 30 s (14 atoms, 384 k-points) to 3.3 min (55 atoms, 96 k-points) on 16 vCPUs, summing to 7.8 min.", "r²SCAN+rVV10 single point (14 atoms, 48 k-points): 15 s on 4 vCPUs (Intel Xeon).", "Together these used 8.3 vCPU-hours.", "Its runs, timed or not, include those on the perfect crystal, but not any shared ones behind its element's energy."]}}